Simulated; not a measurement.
{"formula": "Rb2PoS3", "space_group": "P2_1/c", "property": "orbital make-up of the electronic states", "method": {"name": "r²SCAN+rVV10, with Löwdin's projections of the states", "program": "our DFT code", "known_error": "In our tests on 61 crystals, our DFT code and VASP agreed within 0.05 eV on a centre and 1 point on a share nine times in ten, but another choice of orbitals often changes a share by 10 to 60% of itself, and typically moves a centre by 0.1 eV, or by 0.3 for an early metal's d and 0.7 for a metal's p."}, "notes": ["Our DFT code projects the states on free atoms' orbitals, made orthogonal by Löwdin's method, and our own script averages over energy, so counts and shares are approximate.", "A shell's centre is the mean energy of the middle 80% of its filled states, over all its element's atoms, and its marks are the means around their 10% and 90% points. Its count includes its share of the bonds, so a formally empty shell has one too.", "Energies are from the valence-band top, and states are counted down to −17 eV. A shell may have gaps between its marks, so its centre is a mean and needn't be a level. Weight in a distant band can pull a mark far out, and the centre too.", "The shares of the highest filled and the lowest empty state are means over any states that are degenerate with them. Those within 0.3 eV can differ, since a flatter band nearby can outweigh that state.", "The rest of the states lies in shells that aren't named, such as most elements' outer s, or in no orbital, as between the atoms. Most metals' empty p shells aren't projected on, so their neighbours' counts and shares take in part of that weight.", "These states are calculated without spin–orbit coupling, which would split Po 6p and Rb 4p.", "The remaining notes are on the crystal's structure and ground state.", "Nearly all the compounds of Po from which the hull is built are copies of like elements' compounds, so a missing competing phase is likelier than usual.", "Without spin–orbit coupling, the gap in r²SCAN+rVV10 of a compound of Pb, Bi or Po can be far wider than the real one, as it is in PbTe and Bi₂Te₃.", "With spin–orbit coupling a gap in r²SCAN+rVV10 is usually too narrow, so it needn't be nearer the real one than the gap without."], "structure": {"cell": {"a": 6.523, "b": 9.13, "c": 15.301, "beta": 115.69}, "sites": [["Rb", "4e", -0.0027, 0.1042, 0.2611], ["Rb", "4e", 0.3392, 0.1213, 0.5851], ["Po", "4e", 0.2744, 0.6544, 0.5715], ["S", "4e", 0.0941, 0.1234, 0.9205], ["S", "4e", 0.181, 0.6735, 0.9354], ["S", "4e", 0.4757, 0.6835, 0.2131]], "relaxed_in": "r²SCAN+rVV10", "starting_structure": "a guess, made by putting other elements into another crystal's structure, with its cell estimated from like compounds, by learned potentials and a fit to DFT's volumes"}, "values": {"filled_shells": {"Rb 4p": {"electrons_per_atom": 6.0, "centre_eV": -9.61, "lower_mark_eV": -10.0, "upper_mark_eV": -9.2}, "Po 6p": {"electrons_per_atom": 3.0, "centre_eV": null, "lower_mark_eV": null, "upper_mark_eV": -2.4}, "S 3p": {"electrons_per_atom": 4.9, "centre_eV": -1.04, "lower_mark_eV": -3.5, "upper_mark_eV": -0.2}}, "shares_within_0.3_eV_of_the_valence_band_top_percent": {"S 3p": 94, "Po 6p": 1, "the rest": 5}, "shares_within_0.3_eV_of_the_conduction_band_bottom_percent": {"S 3p": 44, "Po 6p": 39, "the rest": 17}, "shares_of_the_highest_filled_state_percent": {"S 3p": 94, "Po 6p": 1, "the rest": 5}, "shares_of_the_lowest_empty_state_percent": {"S 3p": 45, "Po 6p": 39, "the rest": 16}}, "ground_state": {"method": "r²SCAN+rVV10", "program": "our DFT code", "energy_above_hull_meV_per_atom": 0, "magnetic_order": "none"}, "notes_on_the_results": {"notes": ["Part of Po 6p lies far down, among the s bands, which pull its lower mark down to −11.0 eV, and can pull its centre too, which comes out at −3.96 eV, so neither is given as a value.", "The highest energy at which Rb 4p holds most of the states is −9.03 eV, with no empty range between that and the next filled states."]}, "run_times": {"this_property": ["Our DFT code, r²SCAN+rVV10 single point with density of states (24 atoms, 36 k-points, 216-point k-mesh for the density of states): 1.9 min on 16 vCPUs (Intel Xeon)."]}}